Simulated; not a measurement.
{"property": "capture of carriers at a defect's level", "host": "zinc-blende AlAs", "formula": "AlAs", "space_group": "F-43m", "defect": "Cr on a site of Al", "symbol": "Cr_Al", "level": "(+1/0)", "series": ["Capture at the levels of Cr_Al in zinc-blende AlAs", "Capture at the (+1/0) level of Cr_Al in zinc-blende AlAs, alone and with a neighbouring defect", "Capture at the (+1/0) level of defects on a site of Al in zinc-blende AlAs", "Capture at the (+1/0) level of Cr on a cation's site, in several hosts"], "method": "Every value is calculated by DFT, and not measured, in our plane-wave PAW DFT code. Each is under its method's name: the screened hybrid HSE06; DD-r²SCAN, which is r²SCAN with a share of 1/ε∞ = 0.121 of unscreened exact exchange; the middle-range hybrid HISS; or plain r²SCAN, whose gap is too narrow. The cell has 216 sites, on r²SCAN's lattice, with a shifted 2×2×2 k-mesh and smooth cutoffs centred on 390 eV (HSE06 and HISS) and 480 eV (DD-r²SCAN and r²SCAN). The defect's runs and the band edges take large frozen cores for As. Each charge's start came from a search of many sites, shapes and spins in r²SCAN and HSE06. HSE06 relaxed those starts. To find two states that a downhill path joins, one charge's structure is then given the other charge and relaxed. Each method relaxed both states at those spins, and followed each along the line through the minima, with closed shells kept unpolarised. Lower electronic states were searched for at both minima's structures, and not at the other points. The points take a looser SCF tolerance than the default, which moved a test's energy by under 0.2 meV. Where the carrier leaves its orbital on the defect, the difference of the two curves is extended as a straight line. Levels have Kumagai and Oba's correction (Phys. Rev. B 89, 195205), and count from that method's own band edges. The ions beyond the cell are added, as a second vibration that a point charge displaces, to the relaxation energies, Huang–Rhys factors, light, barriers and cross-sections. Cross-sections follow Alkauskas, Yan and Van de Walle (Phys. Rev. B 90, 075202), on each method's anharmonic curves. All take HSE06's electron–phonon coupling with the bands within 26 meV of the edge, uncorrected for the cell's charge, and a point charge's Sommerfeld factor at HSE06's harmonic mean mass. That analysis is by our own code. There is no spin–orbit coupling, dispersion term, vibrational entropy or narrowing of the gap by vibrations.", "lab_check": {"result": "This kind missed most of the marks that were set before it was compared with measurements. Only its levels passed. The figures are HSE06's, mostly for Si, Ge and GaN, and no gate oxide or silicon nitride was checked.", "levels": "Passed in HSE06 and DD-r²SCAN, and missed in the other two. 55 of 57 were found, and missed by 0.13 eV on average (10% of the gap), and by up to 0.67. DD-r²SCAN's missed by 0.13, HISS's by 0.18 and r²SCAN's by 0.28. Differences within a host missed by 0.14 eV, which is 90% of their mean size, though those over 0.2 eV had the right sign in 93% of pairs. The only three in oxides (Ga₂O₃ and ZnO) were all about 0.4 eV too shallow (34 to 71% of their depth). HSE06's gaps of GaN and AlN are 8% too narrow, and the other hybrids' 5 to 16% too wide. Oxides' gaps may be further off.", "relaxation_energies": "Missed. 20 were too large by 0.17 eV on average (53% of the measured mean), as an offset and not a factor, and the other hybrids' were larger still. In GaN about 0.07 eV of that comes from how the measured ones are defined. Changes within a host were good to 28%, and those over 0.1 eV had the right sign in 96% of pairs. Ten phonon energies were 37% too low, largely as they leave out the ions beyond the cell.", "light": "Missed. All 16 energies were too low, by 0.45 eV on average (17%; DD-r²SCAN's missed by 12% and HISS's by 11%) and by up to 1.3 in ZnO, though changes over 0.2 eV within a host all had the right sign. Ten widths in GaN were within 11% on average, but their order was unreliable.", "cross_sections": "Missed badly. 30 of 44 got a value. The 16 that release under three times their relaxation energy were off by a median factor of 10, and by up to 10⁵. The other 14 were off by a median factor of about 6,000, and by up to 10¹⁰ or more, nearly all too low, as were all 7 at attractive centres.", "barriers": "Missed. The cross-sections' own had a value for only 11, which missed by 0.02 eV on average, or as much as their size. Of the 16 classical barriers on the curves, 8 were under 0.1 eV, and the rest were 0.12 to 2.3 eV. So a high barrier or a small cross-section here doesn't show that the real capture is slow."}, "known_error": "A random sample, of 69 levels of 25 defects, was repeated in HSE06 in a cell about twice as large, at one k-point. In gaps over 2 eV the levels moved by 0.3% of the gap on average, the relaxation energies by 1.5% of their mean and the barriers by 5% of theirs. In narrower gaps those were 1.3%, 7% and 27%, the last mostly in a few cases. Cross-sections typically moved under twofold, but at worst by over 10⁵ (in Ge). By the later, fuller set of those repeats, about one in nine distances between the minima, and one in seven Huang–Rhys factors, moved by 10% or more. Searching 26 crossings in all coordinates changed their barriers by about 20% of their mean, and lowered 5 by over 0.1 eV. In a small cell, VASP's HSE06 repeated 172 sums of the two relaxation energies to 0.3% of their mean in the wider gaps, and to 0.5% in the narrower. In one more it ended in another electronic state, and was 55% higher. A barrier that rests on an extended curve is rough. Searching 47 defects again, with three times the random moves, found a state that was over 0.1 eV lower at 5 of their 154 stable charges (3%), all in oxides.", "definitions": "Q is the mass-weighted distance along the straight line from the higher charge's minimum (x = 0) to the lower's (x = 1). A charge's relaxation energy is its energy at the other's structure above its own minimum. Its phonon energy is from the cell's curvature along Q about that minimum, and its Huang–Rhys factor counts the phonons in its relaxation. A barrier on the curves is the least classical energy at which the two states meet, with the carrier at its band's edge. Tunnelling or a crossing off the line can make a real activation energy far lower, and a repulsive centre's field adds to it. Marcus's is (released − λ)²/4λ, for the mean relaxation energy λ, where the two are within twofold. A capture is inverted if it releases more than the final charge's relaxation energy. Light's energies are vertical ones, between the level and that band's edge. They're given where they lie in the gap and both charges keep the carrier on the defect, and don't show that it glows. A width is at half height, for a Gaussian. It takes one vibration along the line for all those in the cell, and so is narrower than they would give wherever soft and stiff ones both take part. A cross-section is for direct capture by many phonons alone, into one final structure, and is the coefficient over √(3kT/m), with the density-of-states mass. It leaves out capture through excited or hydrogen-like states, other vibrations, Auger capture and light, so a real one can be far larger. The carrier is taken to be in its band, though many oxides trap holes by themselves. A host's atom between the sites, with an empty site beside it, has sometimes just swung aside by about 1 Å, with its bonds whole. A small v is a vacancy.", "notes_with_values_in_HSE06_unless_they_name_another_method": ["Some of these results are doubtful; see the notes after them."], "band_gap_eV": {"HSE06": 2.08, "DD-r²SCAN": 2.35, "HISS": 2.38, "r²SCAN": 1.81}, "level_above_valence_band_eV": {"HSE06": 0.34, "DD-r²SCAN": 0.48, "HISS": 0.33, "r²SCAN": 0.41}, "distance_between_the_minima_u½Å": {"HSE06": 2.51, "DD-r²SCAN": 2.38, "HISS": 2.32, "r²SCAN": 2.36}, "longest_move_of_an_atom_Å": {"HSE06": 0.13, "DD-r²SCAN": 0.12, "HISS": 0.11, "r²SCAN": 0.13}, "part_of_each_relaxation_energy_from_ions_beyond_the_cell_eV": 0.03, "states": [{"charge": 1, "net_spin_μB": 2, "structure_in_HSE06": "One Cr lies on a 4-fold site of Al, with 4 As at 2.45 Å.", "relaxation_energy_eV": {"HSE06": 0.19, "DD-r²SCAN": 0.19, "HISS": 0.18, "r²SCAN": 0.18}, "phonon_energy_meV": {"HSE06": 14, "DD-r²SCAN": 15, "HISS": 16, "r²SCAN": 15}, "Huang_Rhys_factor": {"HSE06": 11.0, "DD-r²SCAN": 11.0, "HISS": 11.0, "r²SCAN": 11.0}}, {"charge": 0, "net_spin_μB": 3, "structure_in_HSE06": "One Cr lies on a 4-fold site of Al, with 4 As at 2.47 to 2.48 Å.", "relaxation_energy_eV": {"HSE06": 0.19, "DD-r²SCAN": 0.2, "HISS": 0.19, "r²SCAN": 0.19}, "phonon_energy_meV": {"HSE06": 15, "DD-r²SCAN": 16, "HISS": 16, "r²SCAN": 16}, "Huang_Rhys_factor": {"HSE06": 11.0, "DD-r²SCAN": 11.0, "HISS": 11.0, "r²SCAN": 11.0}}], "electron_capture": {"reaction": "Cr_Al(+1) + e⁻ → Cr_Al(0)", "centre": "attractive", "energy_released_eV": {"HSE06": 1.74, "DD-r²SCAN": 1.87, "HISS": 2.05, "r²SCAN": 1.4}, "barrier_rests_on_an_extended_curve_in": "HSE06, DD-r²SCAN, HISS and r²SCAN", "barrier_on_the_curves_eV": {"HSE06": "over 2.5", "DD-r²SCAN": "over 2.5", "HISS": "over 2.5"}, "Marcus's_barrier_eV": {"HSE06": "over 2.5", "DD-r²SCAN": "over 2.5", "HISS": "over 2.5", "r²SCAN": 1.94}, "emitted_light_eV": {"HSE06": 1.55, "DD-r²SCAN": 1.67, "HISS": 1.86, "r²SCAN": 1.2}, "its_width_at_0_K_eV": {"HSE06": 0.15, "DD-r²SCAN": 0.15, "HISS": 0.15, "r²SCAN": 0.15}, "absorbed_light_that_frees_the_carrier_eV": {"HSE06": 1.93, "DD-r²SCAN": 2.06, "HISS": 2.24, "r²SCAN": 1.58}, "doubts_on_the_cross_section": "In HSE06 the capture releases over three times its relaxation energy, where one vibration gives far too little, and other routes usually take over. An attractive centre often captures much faster through its hydrogen-like states.", "direct_multiphonon_cross_section_at_300_K_cm²": {"HSE06": "under 1e-24", "DD-r²SCAN": "under 1e-24", "HISS": "under 1e-24", "r²SCAN": "under 1e-24"}, "in_HSE06": {"coupling_eV_per_u½Å": 0.0039, "coupling_taken_at": "Cr_Al(0)", "Sommerfeld_factor_at_300_K": 8.8}}, "hole_capture": {"reaction": "Cr_Al(0) + h⁺ → Cr_Al(+1)", "centre": "neutral", "energy_released_eV": {"HSE06": 0.34, "DD-r²SCAN": 0.48, "HISS": 0.33, "r²SCAN": 0.41}, "barrier_rests_on_an_extended_curve_in": "HSE06, DD-r²SCAN, HISS and r²SCAN", "barrier_on_the_curves_eV": {"HSE06": 0.04, "HISS": 0.03, "r²SCAN": 0.08}, "Marcus's_barrier_eV": {"HSE06": 0.03, "DD-r²SCAN": 0.11, "HISS": 0.03, "r²SCAN": 0.07}, "emitted_light_eV": {"HSE06": 0.15, "DD-r²SCAN": 0.29, "HISS": 0.14, "r²SCAN": 0.23}, "its_width_at_0_K_eV": {"DD-r²SCAN": 0.14, "r²SCAN": 0.14}, "absorbed_light_that_frees_the_carrier_eV": {"HSE06": 0.53, "DD-r²SCAN": 0.68, "HISS": 0.52, "r²SCAN": 0.61}, "direct_multiphonon_cross_section_at_300_K_cm²": {"HSE06": 8e-15, "DD-r²SCAN": 5.9e-16, "HISS": 8.4e-15, "r²SCAN": 2e-15}, "its_range_among_the_hybrids_in_decades": 1.2, "in_HSE06": {"coupling_eV_per_u½Å": 0.012, "coupling_taken_at": "Cr_Al(+1)", "Sommerfeld_factor_at_300_K": 1.0, "coefficient_at_300_K_cm³_per_s": 9.6e-08, "cross_section_cm²": {"150 K": 6.1e-15, "450 K": 8.4e-15}, "its_activation_energy_near_300_K_eV": 0.01}}, "agreement_between_methods": {"the_level_lies": {"in the gap's lower half": "HSE06, DD-r²SCAN, HISS and r²SCAN"}, "the_lower_barrier_on_the_curves_is": {"the hole's": "HSE06, DD-r²SCAN, HISS and r²SCAN"}, "the_electron's_capture_is": {"inverted": "HSE06, DD-r²SCAN, HISS and r²SCAN"}, "the_hole's_capture_is": {"inverted": "HSE06, DD-r²SCAN, HISS and r²SCAN"}, "range_of_λ_among_the_hybrids_as_percent_of_its_mean": 3}, "atoms_in_HSE06": {"orbital_that_takes_the_carrier": "By Löwdin's projections at x = 0.5 and one k-point, which can make like atoms differ, it has 31% on Cr1 (mostly d), 19% on As1 (mostly p) and 19% on As2 (mostly p), and 6% on the half of the atoms that is furthest from the defect.", "bonds_and_near_distances_that_change_most_Å_from_+1_to_0": ["Al3–As1 2.491 → 2.424", "Al4–As2 2.491 → 2.424", "As3–Cr1 2.450 → 2.484", "As4–Cr1 2.450 → 2.484", "Al1–As1 2.491 → 2.464", "Al2–As1 2.491 → 2.464"], "columns": "atom | place at x = 0, in Å from the defect's middle | move to x = 1, in Å | moments at x = 0 and 1, in μB | Bader charges likewise", "nearest_atoms": ["Cr1 | 0.00 0.00 0.00 | 0.00 0.12 0.00 | 3.10 3.30 | 1.01 1.05", "As1 | 1.42 1.42 1.42 | 0.09 -0.03 0.09 | -0.16 -0.02 | -1.69 -1.87", "As2 | -1.42 1.42 -1.42 | -0.09 -0.03 -0.09 | -0.16 -0.02 | -1.69 -1.87", "As3 | -1.42 -1.42 1.42 | 0.02 0.02 -0.03 | -0.16 -0.09 | -1.69 -1.77", "As4 | 1.42 -1.42 -1.42 | -0.03 0.02 0.03 | -0.16 -0.09 | -1.69 -1.77", "Al1 | 2.85 2.85 -0.03 | -0.01 -0.03 0.05 | -0.01 0.00 | 2.06 2.06", "Al2 | -0.03 2.85 2.85 | 0.05 -0.03 -0.01 | -0.01 0.00 | 2.06 2.06", "Al3 | 2.85 -0.03 2.85 | 0.06 0.02 0.06 | -0.01 0.01 | 2.06 2.08", "Al4 | -2.85 -0.03 -2.85 | -0.06 0.02 -0.06 | -0.01 0.01 | 2.06 2.08"]}, "curves_in_HSE06": {"columns": "x | Q in u½Å | the cell's energy in eV above its own minimum, of Cr_Al(+1) | of Cr_Al(0). Brackets mark a point that the curve leaves out, as one charge's electrons are changing their state there or before it, and a dash one that wasn't obtained.", "points": ["-4.10 | -10.30 | 2.586 | –", "-2.99 | -7.52 | 1.396 | –", "-1.96 | -4.91 | 0.598 | –", "-0.94 | -2.37 | 0.139 | (0.384)", "0.00 | 0.00 | 0.000 | 0.165", "0.25 | 0.63 | 0.010 | 0.094", "0.50 | 1.26 | 0.039 | 0.042", "0.75 | 1.88 | 0.089 | 0.010", "1.00 | 2.51 | 0.157 | 0.000", "1.90 | 4.78 | (0.551) | 0.148", "2.81 | 7.06 | (1.094) | 0.613", "3.70 | 9.31 | – | 1.409", "4.63 | 11.64 | – | 2.606"]}, "host_crystal": {"primitive_cell_Å": ["2.8394 -2.8394 0.0000", "-2.8394 0.0000 -2.8393", "2.8394 2.8394 0.0000"], "supercell_matrix": [[-3, -6, -3], [-3, 0, 3], [-3, 0, -3]], "nearest_image_Å": 17, "means_over_directions_in_r²SCAN": {"optical_permittivity": 8.26, "static_permittivity": 10.3, "mean_longitudinal_optical_phonon_meV": 49}, "masses_of_one_band_and_valley_in_HSE06": {"electron": {"density_of_states": 0.35, "harmonic_mean": 0.31}, "hole": {"density_of_states": 0.94, "harmonic_mean": 0.25}}}, "notes_on_the_results": {"notes_with_values_in_HSE06_unless_they_name_another_method": ["Cr_Al(+1) has opposed moments, and may be a broken-symmetry stand-in for its true spin state."]}, "run_times": ["HSE06 relaxation and search for lower electronic states in our DFT code, 3 runs (216 atoms): 48 to 133 s each on one H100.", "HSE06 in our DFT code: both charges' relaxations, the points of both curves, and the searches for lower electronic states (216 atoms): 659 s on one H100.", "HSE06 relaxation of the perfect supercell, and band edges in the primitive cell, in our DFT code (216 atoms): 18 s on one H200.", "HSE06 electron–phonon couplings with the band edges in our DFT code (216 atoms): 436 s on one H100.", "DD-r²SCAN in our DFT code: both charges' relaxations, the points of both curves, and the searches for lower electronic states (216 atoms): 1,205 s on one H100.", "DD-r²SCAN relaxation of the perfect supercell, and band edges in the primitive cell, in our DFT code (216 atoms): 24 s on one H100.", "HISS in our DFT code: both charges' relaxations, the points of both curves, and the searches for lower electronic states (216 atoms): 833 s on one H100.", "HISS relaxation of the perfect supercell, and band edges in the primitive cell, in our DFT code (216 atoms): 39 s on one H200.", "r²SCAN in our DFT code: both charges' relaxations, the points of both curves, and the searches for lower electronic states (216 atoms): 6,038 s on 32 vCPUs (AMD EPYC 9755).", "r²SCAN relaxation of the perfect supercell, and band edges in the primitive cell, in our DFT code (216 atoms): 101 s on 32 vCPUs (AMD EPYC 9755)."]}